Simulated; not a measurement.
{"formula": "GaAl7N8", "space_group": "Cm", "property": "a dopant's or impurity's charge states, levels and formation energy", "of": {"defect": "interstitial Zn"}, "series": ["Guests between the atoms in GaAl7N8 (Cm)", "Zn between the atoms in different crystals"], "results": {"r²SCAN": {"method": {"name": "r²SCAN supercell at one k-point, searched from several starting structures in PBEsol, corrected for its size, and set against HSE06's band edges, with the energies of the states that are stable or nearly so from a larger supercell of 128 atoms", "program": "VASP 6.6.1 for the supercells and the alignment of the band edges, and our DFT code for the host's permittivities, gap in HSE06 and competing phases, with our own scripts for the search, the relaxations and the size correction", "known_error": "As it's run here, against 10 measured levels of interstitials (all in Si or Ge), this method was 0.08 eV off on average, or 7% of the gap (18% at worst), where guessing mid-gap is 27% off. Any that it didn't find in the gap (2) count as at its edge. That passed our mark. The tests of the method as it's run here weren't blind: the calculation, and our rules for which values count, were refined after results on those cases had been seen, though nothing was fitted to them. Formation energies were checked only for 8 interstitial 3d metals in Si, and were 0.43 eV (16%) from measured ones on average, and mostly too low.", "formation_energies": "They are VASP's, all lowered by 0.05 eV, which is our DFT code's difference from it on single points at a charge of +2, each with its own elements. That is because VASP's PAW files here are lighter."}, "values": {"host_band_gap_in_HSE06_eV": 5.23, "stable_charges": [2, 0, -2], "further_charges_may_be_stable": true, "transition_levels": [{"charges": "+2/0", "above_valence_band_eV": 3.79, "below_conduction_band_eV": 1.44}, {"charges": "0/-2", "above_valence_band_eV": 5.16, "below_conduction_band_eV": 0.07}], "formation_energy_with_fermi_level_at_valence_band_top_eV": {"+2": 0.54, "+1": 4.56, "0": 8.12, "-1": 13.35, "-2": 18.43, "-3": 24.41}, "formation_energy_with_fermi_level_in_mid_gap_eV": 5.77, "growth_for_these_energies": {"favours_the_defect": "most", "chemical_potentials_from_elements_at_0_K_eV": {"Zn": 0.0}, "in_equilibrium_with": ["elemental Zn"]}, "capture_of_a_carrier": {"charge_before": 0, "captures": "hole", "zero_phonon_line_eV": 3.56, "relaxation_energy_eV": 0.94, "mean_phonon_energy_meV": 69, "huang_rhys_factor": 13.7, "classical_barrier_to_nonradiative_capture_eV": 1.81, "emission_peak_if_radiative_eV": 2.61, "emission_width_at_300_K_eV": 0.64}}, "bader_charges": {"method": "Bader's partition of r²SCAN's density in our DFT code, on VASP's structures and spins, in units of e. They are usually much smaller than formal charges.", "by_the_cell's_charge": {"+2": {"guest": 0.94, "nearest_neighbours": [{"element": "N", "count": 5, "mean_charge": -2.29, "in_the_perfect_crystal": -2.42}]}, "0": {"guest": 0.15, "nearest_neighbours": [{"element": "Ga", "count": 1, "mean_charge": 1.26, "in_the_perfect_crystal": 1.65}, {"element": "Al", "count": 2, "mean_charge": 2.49}, {"element": "N", "count": 3, "mean_charge": -2.36, "in_the_perfect_crystal": -2.43}]}, "−2": {"guest": 0.51, "nearest_neighbours": [{"element": "Ga", "count": 1, "mean_charge": -0.31, "in_the_perfect_crystal": 1.65}, {"element": "N", "count": 2, "mean_charge": -2.27, "in_the_perfect_crystal": -2.29}]}}}, "second_code": {"method": "Our DFT code repeated the stable states in r²SCAN as single points on VASP's structures and spins, with its own PAW files and its own energies of the elements. It then searched each for a lower electronic state, with the spin free and the atoms held. The structures, the band edges, any change in a larger supercell and any hydrogen-like estimate are taken from the first calculation, so those aren't checked.", "levels_above_valence_band": {"(+2/0)": {"VASP_eV": 3.79, "dft_eV": 3.79, "difference_as_percent_of_the_gap": 0.0}, "(0/−2)": {"VASP_eV": 5.16, "dft_eV": 5.15, "difference_as_percent_of_the_gap": 0.0}}, "formation_energy_from_the_elements_in_mid_gap": {"VASP_eV": 5.82, "dft_eV": 5.77, "difference_as_percent": -0.8}, "search_by_charge": {"+2": "It found no state more than 0.05 eV lower.", "0": "It found no state more than 0.05 eV lower.", "−2": "It found no state more than 0.05 eV lower."}}, "g0w0": {"method": "Our DFT code ran G₀W₀ from r²SCAN, without spin–orbit coupling, on the host's own cell, with a k-mesh of 3×3×3, and on the defect's closed shells, with the supercell's 64 sites and one k-point. A closed shell's quasiparticle gives the level with the atoms held, and our own code corrects that for the cell's size, taking its charge as a point. VASP's energy of the relaxation that follows is added where an electron leaves, and subtracted where one arrives. A level that takes several electrons at once is the mean of its steps. These levels weren't converged in the cell's size or checked against measurements, and a d or f level can depend strongly on the functional from which G₀W₀ starts.", "host's_gap_eV": 5.96, "levels": {"(+2/0)": {"r²SCAN's_level_as_percent_of_HSE06's_gap": 72, "G₀W₀'s_level_above_its_valence_band_eV": 4.07, "as_percent_of_its_gap": 68, "steps": [{"from_charge": 2, "to_charge": 1, "G₀W₀'s_level_with_the_atoms_held_eV": 5.37, "r²SCAN's_relaxation_energy_eV": 1.06, "change_in_a_larger_supercell_eV": 0.06}, {"from_charge": 0, "to_charge": 1, "G₀W₀'s_level_with_the_atoms_held_eV": 2.71, "r²SCAN's_relaxation_energy_eV": 0.94, "change_in_a_larger_supercell_eV": 0.11}]}, "(0/−2)": {"r²SCAN's_level_as_percent_of_HSE06's_gap": 99, "G₀W₀'s_level_above_its_valence_band_eV": 5.48, "as_percent_of_its_gap": 92, "steps": [{"from_charge": 0, "to_charge": -1, "G₀W₀'s_level_with_the_atoms_held_eV": 6.61, "r²SCAN's_relaxation_energy_eV": 0.99}, {"from_charge": -2, "to_charge": -1, "G₀W₀'s_level_with_the_atoms_held_eV": 4.61, "r²SCAN's_relaxation_energy_eV": 0.74, "change_in_a_larger_supercell_eV": -0.01}]}}}}, "HSE06": {"method": {"name": "HSE06 supercell at one k-point, with the atoms relaxed from where r²SCAN left them after a search in PBEsol, and corrected for its size, with r²SCAN's changes of energy in a larger supercell of 128 atoms", "program": "Our DFT code, after the semilocal runs in VASP 6.6.1, with our own scripts for the search, the relaxations and the size correction", "known_error": "As it's run here, against 9 measured levels of interstitials (all in Si or Ge), this method was 0.13 eV off on average, or 12% of the gap (28% at worst), where guessing mid-gap is 26% off. Any that it didn't find in the gap (2) count as at its edge. That missed our pass mark, since it lacked over a fifth of the levels. It gave no value for 1 more. The tests of the method as it's run here weren't blind: the calculation, and our rules for which values count, were refined after results on those cases had been seen, though nothing was fitted to them."}, "values": {"host_band_gap_eV": 5.23, "stable_charges": [2, 0, -2], "transition_levels": [{"charges": "+2/0", "above_valence_band_eV": 3.8, "below_conduction_band_eV": 1.43}, {"charges": "0/-2", "above_valence_band_eV": 5.09, "below_conduction_band_eV": 0.14}]}}, "DD-RSH-CAM": {"method": {"name": "DD-RSH-CAM supercell at one k-point, with the atoms relaxed from where r²SCAN left them after a search in PBEsol, and corrected for its size, with r²SCAN's changes of energy in a larger supercell of 128 atoms", "program": "Our DFT code, after the semilocal runs in VASP 6.6.1, with our own scripts for the search, the relaxations and the size correction", "known_error": "As it's run here, against 9 measured levels of interstitials (all in Si or Ge), this method was 0.23 eV off on average, or 20% of the gap (54% at worst), and mostly too high, where guessing mid-gap is 26% off. Any that it didn't find in the gap (2) count as at its edge. That missed our pass mark, since it lacked over a fifth of the levels. It gave no value for 1 more. The tests of the method as it's run here weren't blind: the calculation, and our rules for which values count, were refined after results on those cases had been seen, though nothing was fitted to them."}, "values": {"host_band_gap_eV": 5.99, "stable_charges": [2, 0, -2], "transition_levels": [{"charges": "+2/0", "above_valence_band_eV": 4.54, "below_conduction_band_eV": 1.44}, {"charges": "0/-2", "above_valence_band_eV": 5.72, "below_conduction_band_eV": 0.26}]}}}, "formation_energy_from_the_elements_in_mid_gap": {"about": "The guest comes from its element at 0 K, and any atom that it replaces returns to its own, so no compound limits their chemical potentials. The Fermi level is in the middle of HSE06's gap, and each method has its own lowest charge there. The elements have r²SCAN's structures and magnetic orders in each method, but for weak moments and moves worth under 0.05 eV, and any change that r²SCAN found in a larger supercell is added in each. Unless it's noted otherwise, the r²SCAN and rev-vdW-DF2 values are VASP's, shifted by our DFT code's difference from it on single points in r²SCAN. The HSE06 value comes from the same code and supercells as its levels, with no dispersion forces. The rev-vdW-DF2 value comes from single points in VASP on r²SCAN's structures and spins, at each charge within 0.5 eV of the lowest in r²SCAN. HSE06's and rev-vdW-DF2's formation energies haven't been checked against measurements.", "r²SCAN": {"program": "VASP, shifted towards our DFT code", "charge": 2, "energy_eV": 5.77}, "HSE06": {"program": "our DFT code", "charge": 2, "energy_eV": 5.81, "by_charge_with_fermi_level_at_valence_band_top_eV": {"+2": 0.58, "0": 8.19, "−2": 18.37}}, "rev-vdW-DF2": {"program": "VASP, shifted towards our DFT code", "charge": 2, "energy_eV": 5.98}, "agreement": {"on_the_sign": "they agree", "spread_eV": 0.21, "spread_as_percent_of_the_mean_size": 4}}, "explaining_quantities": {"about": "These are for the first supercell, and the charges that came out stable, except those whose energy is only an estimate. Each functional relaxes from the last one's structure, and stops once it's predicted to gain under 8 meV more (16 in r²SCAN, after its first step), so distances may be a few hundredths of an Å off its own minimum, or still the last one's. One k-point can split bonds that should be equal, by as much as 6% for a soft centre in a narrow gap, and so a splitting of that size doesn't show a real distortion. A guest's move off its site may be false too. Orbitals are Kohn–Sham ones at the supercell's one k-point, which misses the band edges, and count from that functional's own valence-band top with no correction for the cell's charge, so they aren't transition levels. The nearest atoms needn't all be bonded.", "host_band_edges_on_r²SCAN's_structure_with_the_mean_potentials_aligned": {"r²SCAN": {"valence_band_top_eV": 0.0, "conduction_band_bottom_eV": 4.48}, "HSE06": {"valence_band_top_eV": -0.63, "conduction_band_bottom_eV": 4.59}}, "host_static_permittivity_in_r²SCAN_principal_values": [8.0, 8.0, 9.3], "r²SCAN": {"moments_and_shares": "within VASP's atomic spheres", "by_charge": {"+2": {"nearest_atoms_Å": {"N": [1.89, 2.17, 2.18, 2.27, 2.28], "Al": [2.32]}, "the_cell's_moment_μB": 0, "highest_filled_orbital": {"eV": -0.23, "percent_on_the_guest": 4}, "lowest_empty_orbital": {"eV": 4.74, "percent_on_the_guest": 28}}, "0": {"nearest_atoms_Å": {"N": [1.96, 2.09, 2.09], "Ga": [2.18], "Al": [2.31, 2.31]}, "largest_move_of_a_host_atom_Å": 0.79, "the_cell's_moment_μB": 0, "highest_filled_orbital": {"eV": 2.51, "percent_on_the_guest": 27}, "lowest_empty_orbital": {"eV": 5.15, "percent_on_the_guest": 19}}, "-2": {"nearest_atoms_Å": {"N": [1.91, 2.01], "Ga": [2.12]}, "largest_move_of_a_host_atom_Å": 0.95, "the_cell's_moment_μB": 0, "highest_filled_orbital": {"eV": 3.4, "percent_on_the_guest": 18}, "lowest_empty_orbital": {"eV": 5.07, "percent_on_the_guest": 4}}}}, "HSE06": {"moments_and_shares": "Hirshfeld's and Voronoi's, in our DFT code", "by_charge": {"+2": {"nearest_atoms_Å": {"N": [1.89, 2.17, 2.17, 2.26, 2.26], "Al": [2.34]}, "the_cell's_moment_μB": 0, "highest_filled_orbital": {"eV": -0.25, "percent_on_the_guest": 2}, "lowest_empty_orbital": {"eV": 5.64}}, "0": {"nearest_atoms_Å": {"N": [1.95, 2.08, 2.09], "Ga": [2.19], "Al": [2.31, 2.32]}, "largest_move_of_a_host_atom_Å": 0.81, "the_cell's_moment_μB": 0, "highest_filled_orbital": {"eV": 2.75, "percent_on_the_guest": 22}, "lowest_empty_orbital": {"eV": 5.96, "percent_on_the_guest": 10}}, "-2": {"nearest_atoms_Å": {"N": [1.9, 2.02], "Ga": [2.13]}, "the_cell's_moment_μB": 0, "highest_filled_orbital": {"eV": 3.63, "percent_on_the_guest": 13}, "lowest_empty_orbital": {"eV": 5.87, "percent_on_the_guest": 4}}}}, "DD-RSH-CAM": {"moments_and_shares": "Hirshfeld's and Voronoi's, in our DFT code", "by_charge": {"+2": {"nearest_atoms_Å": {"N": [1.9, 2.17, 2.18, 2.25, 2.25], "Al": [2.35]}, "largest_move_of_a_host_atom_Å": 0.97, "the_cell's_moment_μB": 0, "highest_filled_orbital": {"eV": -0.26, "percent_on_the_guest": 2}, "lowest_empty_orbital": {"eV": 6.56, "percent_on_the_guest": 9}}, "0": {"nearest_atoms_Å": {"N": [1.96, 2.08, 2.08], "Ga": [2.21], "Al": [2.32, 2.32]}, "largest_move_of_a_host_atom_Å": 0.82, "the_cell's_moment_μB": 0, "highest_filled_orbital": {"eV": 3.02, "percent_on_the_guest": 23}, "lowest_empty_orbital": {"eV": 6.86, "percent_on_the_guest": 8}}, "-2": {"nearest_atoms_Å": {"N": [1.91, 2.03, 2.47], "Ga": [2.14]}, "the_cell's_moment_μB": 0, "highest_filled_orbital": {"eV": 3.9, "percent_on_the_guest": 12}, "lowest_empty_orbital": {"eV": 6.79, "percent_on_the_guest": 4}}}}}, "structure": {"host": {"relaxed_in": "r²SCAN", "relaxed_by": "our DFT code", "cell": {"a": 10.019, "b": 6.231, "c": 7.364, "beta": 132.87}, "sites": [["Ga", "2a", 0, 0, 0], ["Al", "2a", 0.0854, 0, 0.6667], ["Al", "2a", 0.5012, 0, 0.0005], ["Al", "2a", 0.5827, 0, 0.666], ["Al", "4b", 0.2511, 0.2502, 0.5008], ["Al", "4b", 0.3348, 0.2494, 0.1681], ["N", "2a", 0.3109, 0, 0.0007], ["N", "2a", 0.3929, 0, 0.6667], ["N", "2a", 0.8052, 0, 1], ["N", "2a", 0.8928, 0, 0.6602], ["N", "4b", 0.0613, 0.2506, 0.5008], ["N", "4b", 0.1471, 0.2548, 0.1709]], "starting_structure": "an ordered model of a disordered alloy, made by putting other elements into a structure from the Materials Project or the Crystallography Open Database and relaxing it with the learned potential PET-OMat"}, "defect_in_r²SCAN": {"supercell_vectors_Å": [[-5.009, -6.231, -5.396], [5.009, -6.231, 5.396], [-5.01, -6.231, 5.398]], "the_16_nearest_atoms_from_the_guest_by_charge_Å": {"+2": [["N", -1.4, 0.0, -1.27], ["N", 1.52, 1.51, -0.34], ["N", 1.53, -1.5, -0.34], ["N", -1.0, 1.52, 1.36], ["N", -1.0, -1.52, 1.36], ["Al", 1.82, 0.0, -1.44], ["Al", 0.96, -1.64, 1.5], ["Al", 0.96, 1.64, 1.5], ["Al", -1.81, -1.63, -0.41], ["Al", -1.82, 1.63, -0.41], ["N", 1.49, 0.0, 2.27], ["Al", -1.67, 0.0, 2.33], ["Ga", 0.86, -3.1, -1.29], ["Ga", 0.85, 3.1, -1.3], ["Al", -1.65, 0.0, -3.1], ["N", -1.1, 3.1, -1.29]], "0": [["N", -1.42, -1.17, 0.67], ["N", -0.6, 0.33, -1.98], ["N", -0.61, 1.87, 0.71], ["Ga", 1.77, -1.1, 0.65], ["Al", -1.44, -1.32, -1.24], ["Al", -1.43, 0.41, 1.77], ["Al", 1.45, 1.87, 0.72], ["Al", 1.45, 0.32, -1.99], ["Al", -1.21, 1.98, -1.14], ["N", 2.21, -1.25, -1.29], ["N", 2.21, 0.49, 1.76], ["N", 1.96, 1.93, -1.1], ["Al", -1.27, -2.76, 1.61], ["N", -0.56, -2.76, -2.01], ["N", -0.56, 0.37, 3.42], ["Al", 1.38, -2.74, -2.01]], "-2": [["N", 0.18, 0.63, -1.79], ["N", 0.13, -1.23, 1.59], ["Ga", -1.53, 0.82, 1.21], ["Al", 1.98, 0.68, -1.36], ["N", 2.36, 0.67, 0.55], ["Al", -0.82, -0.88, -2.22], ["Al", 1.93, -0.95, 1.53], ["Al", -0.8, -2.46, 0.6], ["N", -0.24, -2.41, -1.22], ["N", -0.15, 2.4, 1.57], ["Al", -0.78, 2.17, -2.12], ["Al", 1.7, 2.21, 1.49], ["Al", 1.68, -2.41, -1.2], ["Al", -0.88, -0.76, 3.12], ["N", 2.38, -0.97, -2.17], ["N", 2.33, -2.49, 0.54]]}}}, "notes": {"on all the methods": ["Charges from +2 to −4 were calculated, in a supercell of 64 atoms whose images lie 9.6 Å apart. There, at one mean-value k-point, away from Γ, VASP relaxed 154 defect structures with PBEsol, and then, with r²SCAN, the best at each charge that the defect held. A relaxation stops, often at its first step in the second functional, once it is predicted to gain under 4 meV more in the first or 8 meV in the second (16 after its first step), and that gain is counted. One that runs out of steps may have up to 50 meV left. The size correction (after Kumagai and Oba) uses a static permittivity of 8.0 to 9.3 by axis. Of the structures in PBEsol, 60 began from random places, at charges of +2, +1, 0, −1 and −2. Where PBEsol left other forms near the best there, the lowest few were relaxed in r²SCAN too. Last, eleven in PBEsol began from the best structure of a nearby charge. That stage, with its finds carried to nearby charges, lowered the first supercell's own state by 0.47 eV at −2, 0.17 eV at −3 and 0.29 eV at −4. Since the first supercell's size can decide between close structures, one more of them, at a charge of −2, was relaxed in r²SCAN in a larger one too. So were four that came of relaxing a winner's structure at a nearby charge in the first supercell, at charges of 0, −1, −3 and −4. For the charge −1 such a structure lies 0.23 eV (4% of HSE06's gap) below the earlier choice there, and 0.20 eV below it in the first supercell. It began from a structure that had won at −2, and takes the earlier one's place in both cells. For the charge −2 such a structure lies 0.79 eV (15% of HSE06's gap) below the earlier choice there, and about level with it in the first supercell. It takes that one's place in both cells. For the charge −3 such a structure lies 1.02 eV (20% of HSE06's gap) below the earlier choice there, and 0.10 eV below it in the first supercell. It began from a structure that had won at −2, and takes the earlier one's place in both cells. For the charge −4 such a structure lies 0.96 eV (18% of HSE06's gap) below the earlier choice there, and 0.15 eV below it in the first supercell. It began from a structure that had won at −2, and takes the earlier one's place in both cells. A structure that was replaced didn't go on to the hybrids, in which it could be the lower.", "That near the conduction-band bottom, and at so high a charge, (0/−2) may not lie in the gap at all, given the error of the correction for the cell's size.", "Only its likeliest places and some random ones were calculated, so a lower one may have been missed.", "A guest that takes a host atom's site, and leaves that atom between the others, can count as this defect too, but the search often misses such forms. The values aren't compared with those of the two as separate defects, which may cost less.", "Only the nearest neighbours are listed, so longer bonds may be left out.", "Every value leaves out spin–orbit coupling, which in r²SCAN hardly changes the host's gap.", "The host was relaxed with its symmetry kept. On a coarser k-mesh that both codes took, VASP's gap with the supercell's PAW files differs from our DFT code's in HSE06 by −0.008 eV (−0.2%), and in DD-RSH-CAM by −0.045 eV (−0.7%). The conduction-band bottom is set by our DFT code's gap, so depths below it from VASP's cells would change by as much against VASP's own.", "DD-RSH-CAM's share of exact exchange comes from the electronic permittivity in r²SCAN, and wasn't made self-consistent. Fitted to the screening in the random-phase approximation on r²SCAN's bands, its inverse range is 1.44 Å⁻¹.", "The search can still miss a lower structure. In 91 settled defects of a random sample, twelve further random starting structures at each charge that they held lowered the least energy at some Fermi level by over 0.1 eV in 11, in r²SCAN's first supercell. The median of those falls was 0.4 eV (17% of the gap), and the largest 1.9 eV. Counting unstable charges too, 27 of 424 states fell by over 0.1 eV. This record's values include no such further random structures.", "At a charge of −2, −3 and −4, the stage with random starts replaced the search's earlier state, for a gain of under 0.5 eV. That earlier state may not have gone on to any larger supercell or hybrid, where it could be the lower. ", "To scale any error here, 0.1 eV is 1.9% of this crystal's gap in HSE06. The tests and other runs of ours that the methods' notes cite mostly used earlier builds of the programs."], "on r²SCAN": ["Aligned by the mean electrostatic potential, HSE06's valence-band top lies 0.63 eV below r²SCAN's, and its conduction-band bottom 0.11 eV above r²SCAN's, whose gap is 4.48 eV with the supercell's settings. Unless it is said below, a deep level stays put while those edges move, so its depth changes by that edge's shift.", "With r²SCAN, VASP also relaxed the states that are stable or nearly so in a larger supercell, of 128 atoms whose images lie 11.8 Å apart, and corrected them likewise. That changed their energies by −0.03 eV at +2, +0.03 eV at +1, +0.14 eV at 0, +0.14 eV at −1, +0.13 eV at −2, +0.28 eV at −3 and +0.51 eV at −4. The results include those changes, while the structures and the relaxation that follows a capture are the first cell's. Any other charge takes the change of the nearest one that was repeated, or of that one's earlier structure where the larger cell chose another. Counting from the valence-band top, and with the structures that the larger cell chose, the first cell alone gave (+2/0) at 3.70 eV; (0/−2) at 5.16 eV.", "The level (+2/0) takes more than one electron at once (negative U), and there the charge +1 lies 0.23 eV higher. The level (0/−2) takes more than one electron at once, but there the charge −1 lies 0.08 eV higher, so near that a negative U isn't shown.", "At a charge of +2, it has 5 N at 1.89 to 2.28 Å, and one Al atom has moved 1.0 Å away from it. At a charge of 0, it has 3 N at 1.96 to 2.09 Å, 1 Ga at 2.18 Å and 2 Al at 2.31 Å, and one N atom has moved 0.8 Å off its site. At a charge of −2, it has 2 N at 1.91 to 2.01 Å and 1 Ga at 2.12 Å, and one Ga atom has moved 1.0 Å away from it.", "At a charge of 0 the defect can capture a hole from the valence-band top, which frees 3.56 eV. The atoms then move, by 2.4 amu^½ Å in mass-weighted distance, and give 0.94 eV to phonons, so the emission peaks at 2.61 eV. Of that relaxation, 0.26 eV is the correction for the cell's size, mostly for the ions' polarisation beyond it. The motion and its forces are only those within the cell. By the forces that set off that motion, the phonons' mean energy is 69 meV, and so the Huang–Rhys factor is 14. That makes the band 0.60 eV wide at half its height in the cold, and 0.64 eV at 300 K. The two states' parabolas cross 1.8 eV up, which is the classical barrier to capture without light. Any error in HSE06's gap passes into these energies. This capture is at the level (+1/0), 3.56 eV above the valence-band top and 1.67 eV below the conduction-band bottom. That isn't among the levels above, since the state at a charge of +1 misses being stable by 0.23 eV where it comes nearest. In that state, with one unpaired electron and 84% of the atoms' spin on one Zn, three N and one Ga, it has 3 N at 1.92 to 2.08 Å and 1 Ga at 2.26 Å. Stiff modes rule the phonons' mean energy, so the Huang–Rhys factor is a lower bound. In our tests of an earlier version of this method in GaN, emission peaks were 0.15 to 0.9 eV too low, or 4 to 26% of its gap.", "With the Fermi level at the valence-band top, the formation energy is 30.54 eV at a charge of −4. By these runs that charge is never stable, and in a larger cell the defect may not keep it.", "At a charge of −3, where it isn't stable, the last carriers may be the band's own, which only so small a cell holds near the defect. The level (0/−2) lies inside r²SCAN's own conduction band, and would leave the gap if it moved with that edge to HSE06's. HSE06 often makes so wide a gap too narrow, by a few tenths of an eV or, in the widest, by over 2 eV, so levels may lie further from one edge or both than is given, and one just inside the true gap may be missed. The edges' error also passes into the formation energies of charged states, and of those with a shallow or localised carrier.", "The chemical potentials rest on energies at 0 K in r²SCAN, by our DFT code, of the elements, the host and any competing phases, each relaxed within its symmetry and searched for lower magnetic states in small cells. Those phases were picked from lists of known and predicted crystals by earlier calculations and learned potentials' estimates, so one may have been missed. Unmeasured cells that seem to be only the host with a little of the guest weren't counted."], "on HSE06": ["Our DFT code then relaxed the perfect cell and seven of the defect's structures in HSE06, on the same lattice. The perfect cell's atoms moved by up to 0.01 Å, which gained 0.01 eV, and the defect's structures were given the same moves beforehand. The valence-band top and the gap of 5.23 eV are HSE06's by our DFT code for the crystal's own cell, whose atoms were relaxed likewise, but on a k-mesh and with its symmetry kept. That hardly changed the gap.", "At each structure's end our DFT code searched for a lower electronic state, with the net spin free. The atoms were held in that search, so it can miss a state that is lower only once they have moved. For the states that count it found none more than 0.03 eV lower.", "With r²SCAN, VASP also relaxed the states that are stable or nearly so in a larger supercell, of 128 atoms whose images lie 11.8 Å apart, and corrected them likewise. That changed their energies by −0.03 eV at +2, +0.03 eV at +1, +0.14 eV at 0, +0.14 eV at −1, +0.13 eV at −2, +0.28 eV at −3 and +0.51 eV at −4. HSE06 wasn't run in that cell, and its energies at those charges are given the same changes. Any other charge takes the change of the nearest one that was repeated, or of that one's earlier structure where the larger cell chose another.", "As the Fermi level rises through the gap, the defect's charge goes from +2 to 0, then −2. (+2/0) lies 3.80 eV above the valence-band top and 1.43 eV below the conduction-band bottom. It takes more than one electron at once (negative U), and there the charge +1 lies 0.31 eV higher. (0/−2) lies 5.09 eV above the valence-band top and 0.14 eV below the conduction-band bottom. It takes more than one electron at once (negative U), and there the charge −1 lies 0.15 eV higher.", "Counting from the valence-band top, the study from r²SCAN's energies, in the same gap, has (+2/0) at 3.79 eV; (0/−2) at 5.16 eV.", "At a charge of +2, it has 5 N at 1.89 to 2.26 Å, and one Al atom has moved 1.0 Å away from it. At a charge of 0, it has 3 N at 1.95 to 2.09 Å, 1 Ga at 2.19 Å and 2 Al at 2.32 Å, and one N atom has moved 0.8 Å off its site. At a charge of −2, it has 2 N at 1.90 to 2.02 Å and 1 Ga at 2.13 Å, and one Ga atom has moved 1.0 Å away from it.", "The defect's own relaxation in HSE06 gained 0.02 eV at +2, 0.02 eV at +1, 0.02 eV at 0, 0.03 eV at −1, 0.03 eV at −2, 0.02 eV at −3 and 0.03 eV at −4.", "The following capture's numbers are only for information, and aren't settled, since one of its two states isn't counted as stable. At a charge of 0 the defect can capture a hole from the valence-band top, which frees 3.49 eV. The atoms then move, by 2.4 amu^½ Å in mass-weighted distance, and give 0.96 eV to phonons, so the emission peaks at 2.53 eV. Of that relaxation, 0.26 eV is the correction for the cell's size, mostly for the ions' polarisation beyond it. The motion and its forces are only those within the cell. By the forces that set off that motion, the phonons' mean energy is 69 meV, and so the Huang–Rhys factor is 14. That makes the band 0.61 eV wide at half its height in the cold, and 0.65 eV at 300 K. The two states' parabolas cross 1.7 eV up, which is the classical barrier to capture without light. Any error in HSE06's gap passes into these energies. This capture is at the level (+1/0), 3.49 eV above the valence-band top and 1.74 eV below the conduction-band bottom. That isn't among the levels above, since the state at a charge of +1 misses being stable by 0.31 eV where it comes nearest. In that state, with one unpaired electron and 72% of the atoms' spin on one Zn, one Ga and three N, it has 3 N at 1.91 to 2.07 Å and 1 Ga at 2.27 Å.", "HSE06 often makes so wide a gap too narrow, by a few tenths of an eV or, in the widest, by over 2 eV, so levels may lie further from one edge or both than is given, and one just inside the true gap may be missed."], "on DD-RSH-CAM": ["Our DFT code then relaxed the perfect cell and seven of the defect's structures in DD-RSH-CAM, on the same lattice. The perfect cell's atoms moved by up to 0.01 Å, which gained 0.00 eV, and the defect's structures were given the same moves beforehand. The valence-band top and the gap of 5.99 eV are DD-RSH-CAM's by our DFT code for the crystal's own cell, whose atoms were relaxed likewise, but on a k-mesh and with its symmetry kept. That hardly changed the gap. DD-RSH-CAM's share of exact exchange falls from 100% at short range to 23% at long range, which is the inverse of the crystal's electronic permittivity, and is half way between at 0.3 Å.", "At each structure's end our DFT code searched for a lower electronic state, with the net spin free. The atoms were held in that search, so it can miss a state that is lower only once they have moved. For the states that count it found none more than 0.03 eV lower.", "With r²SCAN, VASP also relaxed the states that are stable or nearly so in a larger supercell, of 128 atoms whose images lie 11.8 Å apart, and corrected them likewise. That changed their energies by −0.03 eV at +2, +0.03 eV at +1, +0.14 eV at 0, +0.14 eV at −1, +0.13 eV at −2, +0.28 eV at −3 and +0.51 eV at −4. DD-RSH-CAM wasn't run in that cell, and its energies at those charges are given the same changes. Any other charge takes the change of the nearest one that was repeated, or of that one's earlier structure where the larger cell chose another.", "As the Fermi level rises through the gap, the defect's charge goes from +2 to 0, then −2. (+2/0) lies 4.54 eV above the valence-band top and 1.44 eV below the conduction-band bottom. It takes more than one electron at once (negative U), and there the charge +1 lies 0.36 eV higher. (0/−2) lies 5.72 eV above the valence-band top and 0.26 eV below the conduction-band bottom. It takes more than one electron at once (negative U), and there the charge −1 lies 0.16 eV higher.", "Counting from the valence-band top, the study from r²SCAN's energies, in HSE06's gap of 5.2 eV, has (+2/0) at 3.79 eV; (0/−2) at 5.16 eV. That puts (+2/0) 1.44 eV and (0/−2) 0.07 eV below HSE06's conduction-band bottom.", "At a charge of +2, it has 5 N at 1.90 to 2.25 Å, and one Al atom has moved 1.0 Å away from it. At a charge of 0, it has 3 N at 1.96 to 2.08 Å, 1 Ga at 2.21 Å and 2 Al at 2.32 Å, and one N atom has moved 0.8 Å off its site. At a charge of −2, it has 2 N at 1.91 to 2.03 Å and 1 Ga at 2.14 Å, and one Ga atom has moved 1.0 Å away from it.", "The defect's own relaxation in DD-RSH-CAM gained 0.03 eV at +2, 0.03 eV at +1, 0.03 eV at 0, 0.05 eV at −1, 0.05 eV at −2, 0.05 eV at −3 and 0.05 eV at −4.", "The following capture's numbers are only for information, and aren't settled, since one of its two states isn't counted as stable. At a charge of 0 the defect can capture a hole from the valence-band top, which frees 4.18 eV. The atoms then move, by 2.4 amu^½ Å in mass-weighted distance, and give 1.00 eV to phonons, so the emission peaks at 3.18 eV. Of that relaxation, 0.27 eV is the correction for the cell's size, mostly for the ions' polarisation beyond it. The motion and its forces are only those within the cell. By the forces that set off that motion, the phonons' mean energy is 70 meV, and so the Huang–Rhys factor is 14. That makes the band 0.62 eV wide at half its height in the cold, and 0.67 eV at 300 K. The two states' parabolas cross 2.5 eV up, which is the classical barrier to capture without light. Any error in DD-RSH-CAM's gap passes into these energies. This capture is at the level (+1/0), 4.18 eV above the valence-band top and 1.81 eV below the conduction-band bottom. That isn't among the levels above, since the state at a charge of +1 misses being stable by 0.36 eV where it comes nearest. In that state, with one unpaired electron and 74% of the atoms' spin on one Zn, one Ga and three N, it has 3 N at 1.92 to 2.07 Å and 1 Ga at 2.29 Å."]}, "run_times": ["HSE06 single point, with a search for lower states, in our DFT code, 2 runs (64 to 65 atoms): 99 to 118 s each on 8 vCPUs (AMD EPYC).", "HSE06 relaxation, with a search for lower states, in our DFT code, 8 runs (64 to 65 atoms): 53 to 921 s each on 8 vCPUs (AMD EPYC, Intel Xeon).", "HSE06 band edges of the host in our DFT code (16 atoms): 16 s on 16 vCPUs (AMD EPYC).", "HSE06 relaxation of the host's own cell in our DFT code (16 atoms): 155 s on 8 vCPUs (Intel Xeon).", "HSE06 band edges of the host in our DFT code (16 atoms): 84 s on 8 vCPUs (Intel Xeon).", "DD-RSH-CAM single point, with a search for lower states, in our DFT code, 2 runs (64 to 65 atoms): 124 to 179 s each on 8 vCPUs (AMD EPYC).", "DD-RSH-CAM relaxation, with a search for lower states, in our DFT code, 8 runs (64 to 65 atoms): 70 to 2,885 s each on 8 vCPUs (AMD EPYC, Intel Xeon).", "DD-RSH-CAM band edges of the host in our DFT code (16 atoms): 28 s on 16 vCPUs (AMD EPYC).", "DD-RSH-CAM relaxation of the host's own cell in our DFT code (16 atoms): 94 s on 8 vCPUs (AMD EPYC).", "DD-RSH-CAM band edges of the host in our DFT code (16 atoms): 79 s on 8 vCPUs (AMD EPYC).", "HSE06 single point of a reference in our DFT code (2 atoms): 49 s on 8 vCPUs (AMD EPYC).", "r²SCAN single point, with a search for lower states, in our DFT code, 4 runs (64 to 65 atoms): 20 to 54 s each on 8 vCPUs (AMD EPYC, Intel Xeon).", "r²SCAN single point of a reference in our DFT code (2 atoms): 8 s on 8 vCPUs (AMD EPYC).", "G₀W₀ of the host in our DFT code (16 atoms): 24 s on 16 vCPUs (AMD EPYC).", "G₀W₀ of a doped supercell in our DFT code, 3 runs (65 atoms): 50 to 138 s each on 16 vCPUs (Intel Xeon)."]}